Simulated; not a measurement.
{"series": "RuO(C6H6)* → RuO* + C6H6* (C6H6 is benzene, C6H6), on the clean faces of conductors", "what_changes": "the face", "about": "These values are gathered from the members' own records, and the series may have further members that aren't given here. A pair of members is compared in the methods that have both. The methods disagree on it if two put it in opposite orders, each by more than any stated margin, and it's otherwise too close to tell if one is within that margin. Signs are counted likewise. A percentage is null where the mean size is within the margin. Agreement between methods doesn't show that they're right.", "quantities": [{"quantity": "the reaction's energy, in eV", "methods_and_checks": ["Plane-wave PAW DFT. rev-vdW-DF2 made the structures and vibrations, from starts that learned potentials proposed, and r²SCAN+rVV10, optB88-vdW and RPBE are single points on those structures. optB88-vdW is close kin to rev-vdW-DF2, so their agreement shows little, and RPBE has no dispersion, so it binds large fragments too weakly. A star marks what is adsorbed. Each fragment is alone in its cell on a clean face, where a film that grows is crowded and rough. Energies are electronic, with no zero-point energy unless they say so. Against 9 binding energies of H, O and small molecules on Ru, Rh and Ir, derived from measurements, the mean absolute error was 0.33 eV (29% of the mean size) in rev-vdW-DF2, 0.49 (43%) in r²SCAN+rVV10, 0.33 (29%) in optB88-vdW and 0.29 (25%) in RPBE. In rev-vdW-DF2, all of them were too strong. RPBE's error is mostly that of NH₃ and two alkanes, which it binds too weakly or not at all. In rev-vdW-DF2, 7 differences between them of over 0.2 eV (0.61 on average) were 25% off, and 100% had the right sign. So rev-vdW-DF2 missed our pass mark (0.2 eV and 25%, with differences under 50% off and 85% right in sign). Trends between faces are barely tested. No measured case had a halogen, a precursor or a large ligand, or was on Mo or a compound. In all 26 whole reactions that were checked against tabulated enthalpies (of metal halides, carbonyls and RuO₄), all four methods put the way from the gaseous precursor to the film too far uphill, by a mean 1.6 to 1.9 eV a molecule (47% to 57% of the mean size). Their spread doesn't show this error, and how it's shared among the steps is unknown."], "members": [{"member": "Ru(0001)", "note": "RuO(C6H6)* has a ring that lies on the slab, and holds its Ru by only one carbon, so it's well on the way to splitting.", "rev-vdW-DF2": -0.41, "r²SCAN+rVV10": -0.35, "optB88-vdW": -0.4, "RPBE": -0.69}, {"member": "Ru(10-11)", "rev-vdW-DF2": -0.39, "r²SCAN+rVV10": -0.44, "optB88-vdW": -0.26, "RPBE": -0.24}, {"member": "Ru(10-15)", "rev-vdW-DF2": -0.35, "r²SCAN+rVV10": -0.38, "optB88-vdW": -0.38, "RPBE": -0.37}], "agreement": {"margin": 0.05, "all methods but RPBE": {"on_each_member's_sign": {"agree": 3, "disagree": 0}, "on_each_pair's_order": {"agree": 0, "disagree": 2, "too_close_to_tell": 1}}, "all methods": {"on_each_member's_sign": {"agree": 3, "disagree": 0}, "on_each_pair's_order": {"agree": 0, "disagree": 2, "too_close_to_tell": 1}}, "r²SCAN+rVV10 against rev-vdW-DF2": {"on_each_member's_sign": {"agree": 3, "disagree": 0}, "on_each_pair's_order": {"agree": 0, "disagree": 0, "too_close_to_tell": 3}, "mean_difference": -0.00667, "mean_absolute_difference_as_percent_of_the_mean_size": 12.2, "mean_absolute_difference_in_changes_between_members_as_percent_of_their_mean_size": null}, "optB88-vdW against rev-vdW-DF2": {"on_each_member's_sign": {"agree": 3, "disagree": 0}, "on_each_pair's_order": {"agree": 0, "disagree": 0, "too_close_to_tell": 3}, "mean_difference": 0.0367, "mean_absolute_difference_as_percent_of_the_mean_size": 14.8, "mean_absolute_difference_in_changes_between_members_as_percent_of_their_mean_size": null}, "RPBE against rev-vdW-DF2": {"on_each_member's_sign": {"agree": 3, "disagree": 0}, "on_each_pair's_order": {"agree": 1, "disagree": 0, "too_close_to_tell": 2}, "mean_difference": -0.05, "mean_absolute_difference_as_percent_of_the_mean_size": 39.1, "mean_absolute_difference_in_changes_between_members_as_percent_of_their_mean_size": null}}}, {"quantity": "the barrier, as the rise from the reactants to the highest of them, the top and the products, in eV", "methods_and_checks": ["Plane-wave PAW DFT. rev-vdW-DF2 made the structures and vibrations, from starts that learned potentials proposed, and r²SCAN+rVV10, optB88-vdW and RPBE are single points on those structures. optB88-vdW is close kin to rev-vdW-DF2, so their agreement shows little, and RPBE has no dispersion, so it binds large fragments too weakly. A star marks what is adsorbed. Each fragment is alone in its cell on a clean face, where a film that grows is crowded and rough. Energies are electronic, with no zero-point energy unless they say so. Against 15 barriers of small molecules on Ru, Rh, Ir and NiAl, derived from measurements (three are those of functionals that match molecular beams, one of them RPBE), the mean absolute error was 0.41 eV (46% of the mean size) in rev-vdW-DF2, 0.50 (55%) in r²SCAN+rVV10, 0.35 (39%) in optB88-vdW and 0.16 (18%) in RPBE. On average rev-vdW-DF2 put the 7 from the gas 0.56 eV (77%) too low, the 5 splittings on the surface 0.29 eV (31%) too low and the 3 recombinations 0.28 eV (22%) too high. In rev-vdW-DF2, 29 differences between them of over 0.2 eV (0.87 on average) were 58% off, and 86% had the right sign. So rev-vdW-DF2 missed our pass mark (0.2 eV and 25%, with differences under 50% off and 85% right in sign). RPBE met it. Trends between faces are barely tested. No measured case had a halogen, a precursor or a large ligand, or was on Mo or a silicide. In all 26 whole reactions that were checked against tabulated enthalpies (of metal halides, carbonyls and RuO₄), all four methods put the way from the gaseous precursor to the film too far uphill, by a mean 1.6 to 1.9 eV a molecule (47% to 57% of the mean size). Their spread doesn't show this error, and how it's shared among the steps is unknown."], "members": [{"member": "Ru(0001)", "note": "RuO(C6H6)* has a ring that lies on the slab, and holds its Ru by only one carbon, so it's well on the way to splitting.", "rev-vdW-DF2": 0.27, "r²SCAN+rVV10": 0.28, "optB88-vdW": 0.26, "RPBE": 0.3}, {"member": "Ru(10-11)", "rev-vdW-DF2": 0.1, "r²SCAN+rVV10": 0.12, "optB88-vdW": 0.14, "RPBE": 0.35}, {"member": "Ru(10-15)", "rev-vdW-DF2": 0.3, "r²SCAN+rVV10": 0.3, "optB88-vdW": 0.2, "RPBE": 0.32}], "agreement": {"margin": 0.05, "all methods but RPBE": {"on_each_member's_sign": {"agree": 3, "disagree": 0}, "on_each_pair's_order": {"agree": 2, "disagree": 0, "too_close_to_tell": 1}}, "all methods": {"on_each_member's_sign": {"agree": 3, "disagree": 0}, "on_each_pair's_order": {"agree": 0, "disagree": 0, "too_close_to_tell": 3}}, "r²SCAN+rVV10 against rev-vdW-DF2": {"on_each_member's_sign": {"agree": 3, "disagree": 0}, "on_each_pair's_order": {"agree": 2, "disagree": 0, "too_close_to_tell": 1}, "mean_difference": 0.01, "mean_absolute_difference_as_percent_of_the_mean_size": 4.5, "mean_absolute_difference_in_changes_between_members_as_percent_of_their_mean_size": 10.0}, "optB88-vdW against rev-vdW-DF2": {"on_each_member's_sign": {"agree": 3, "disagree": 0}, "on_each_pair's_order": {"agree": 2, "disagree": 0, "too_close_to_tell": 1}, "mean_difference": -0.0233, "mean_absolute_difference_as_percent_of_the_mean_size": 22.4, "mean_absolute_difference_in_changes_between_members_as_percent_of_their_mean_size": 70.0}, "RPBE against rev-vdW-DF2": {"on_each_member's_sign": {"agree": 3, "disagree": 0}, "on_each_pair's_order": {"agree": 0, "disagree": 0, "too_close_to_tell": 3}, "mean_difference": 0.1, "mean_absolute_difference_as_percent_of_the_mean_size": 44.8, "mean_absolute_difference_in_changes_between_members_as_percent_of_their_mean_size": 115.0}}}]}